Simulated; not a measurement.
{"property": "core-level binding energies and their shifts (XPS)", "surface": "hydroxylated α-Al₂O₃(0001), with 15.3 bridging OH per nm²", "species": "What this step leaves on the surface.", "step": "First ligand exchange, on hydroxylated α-Al₂O₃(0001), with 15.3 bridging OH per nm²: AlBr₃ monomer binds at O–H and loses Br as HBr", "equation": "O–H* + AlBr₃ → O–AlBr₂* + HBr", "notation": "A star marks what is bound to the surface. AlBr₃ arrives as a monomer. Such compounds can form dimers or chains, and the energies leave out what it takes to part those.", "molecules": ["AlBr₃, aluminium tribromide", "HBr, hydrogen bromide"], "structure_from": "r²SCAN+rVV10 in our DFT code relaxed it, after a search with a learned potential. In that functional the step's energy is -1.86 eV, where a negative one is downhill. That doesn't show that the step occurs, and the product may have lower forms.", "series": ["Core levels after a step on several surfaces: AlBr₃ monomer binds at X–H and loses Br as HBr, changing the surface", "Core levels after a step on hydroxylated α-Al₂O₃(0001), with 15.3 bridging OH per nm²: MBr₃ binds at O–H and loses Br as HBr, changing the central atom M", "Core levels after a step on hydroxylated α-Al₂O₃(0001), with 15.3 bridging OH per nm²: AlL₃ binds at O–H and loses L as HL, changing the ligand L", "Core levels after a step on hydroxylated α-Al₂O₃(0001), with 15.3 bridging OH per nm²: AlBr₃ monomer loses one Br after another, the first as it arrives from the gas, changing the number of ligands already lost"], "slab": "The slab was cut from the bulk crystal, with 4 Al–O₃–Al layers, of which the lowest is held. Each outer Al was replaced by three H. Its back is bare and relaxed. Here its cell has 50 Al, 84 O, 20 H and 2 Br in all, on 1.37 nm², which makes 0.73 of the added species per nm².", "definition": "A binding energy is the energy that takes one electron out of that atom's core shell, with the other electrons relaxed and the nuclei held, as in the main line of an X-ray photoelectron spectrum (XPS). It counts from the clean face's vacuum level, with the substrate's own lines held where they are on the clean face, as spectra are aligned in practice. A measured spectrum counts from the sample's Fermi level, and so lies several eV lower, so it's the distances between the lines here, the substrate's included, that compare with one. A shift is this line less the other, so that a positive one is a higher binding energy. Its initial-state part is the change in the depth of the shell's Kohn–Sham level without a hole, and its final-state part is the rest, which is negative where the hole is better screened. Satellites, multiplets and vibrations are left out.", "method": "Plane-wave PAW DFT in VASP 6.6.1, in r²SCAN, HSE06 and PBEsol, all on that one structure, with a cutoff of 450 eV, real-space projectors, Gaussian smearing of 0.05 eV, the Γ point, and the Coulomb kernel cut off across the vacuum. The PAW files are Al_GW, O, H and Br_GW. Each energy is the difference of two self-consistent total energies, with and without the hole (ΔSCF). The hole is spherical and has no spin, and the rest of the core is frozen. The runs have no spin. The electron leaves the slab. Our own classical correction turns the thin slab, with a hole in every cell, into a thick solid with one hole. It treats the hole as a charge in a layered dielectric (after Komsa and Pasquarello, Phys. Rev. Lett. 110, 095505, 2013), whose permittivity is the slab's own answer to a field in r²SCAN. With a hole the bands' fillings are held, with few or no empty bands, so VASP's warnings of too few bands and of their order are expected. The energy is minimised until a step gains under 3 meV, or for at most 16 steps (twice, if those still gain over 30), in PBEsol from the ground state's orbitals, and then in each other functional from the last one's. That aims at the state which grows out of the ground state, though where the hole pulls an empty level down, electrons can drift into it. Charges are Bader's, from critic2, and count the hole's own. They're only a rough guide to a shift, since a hole makes its atom's basin swell, and the border between two atoms of one element moves easily. So a species' gain of Bader electrons overstates what the hole draws from the slab, most of all where its atom is bonded to the surface. A bond here is a distance within about 0.4 Å of the sum of two covalent radii. For H that is 0.3 Å, so a line's fragment may be named without an H that bridges to the surface.", "scale": "The calculation gives only differences, so each functional is made to match one measured line of each element, which no shift depends on: Al 2p3/2 at 72.7 eV from the Fermi level in aluminium (as given by Preobrajenski et al., 2021), with HSE06 made to match r²SCAN on AlCl3 gas instead; Br 3d5/2 at 77.36 eV in HBr gas (as given by Beach, 1985); O 1s at 539.9 eV in H2O gas (as given by Ozaki et al., 2016). ", "known_errors": "Our lab check was on OH, water and small molecules on oxides, half of them on TiO₂. r²SCAN missed 14 measured shifts between two lines of one element in one sample by 0.30 eV on average, or 11% of their mean size (HSE06 by 0.31 eV and PBEsol by 0.29 eV), and by 1.1 at most, and had the right sign in 14 of the 14 of 0.2 eV or more. It missed 4 distances between lines of unlike elements by 0.34 eV on average, or 0.16% (HSE06 by 0.26 eV and PBEsol by 0.53 eV), and by 0.5 at most. That met our own marks. It had no case like this one, with such a species on this sort of substrate, so these values' errors may be larger. The scale of Al is set in a metallic crystal, and carries over to other materials less well. On such scales r²SCAN's binding energies of gases were off from measurements by -0.1 to +0.1 eV for Sn, -1.2 to -0.3 eV for Ti, -1.1 to -0.3 eV for Cr, +0.3 to +0.4 eV for Fe and +0.2 to +0.9 eV for Co (at most 0.3%), and no other element was tested. A distance between such a line and another element's has that error too, and shifts between like compounds should be surer. On the molecules by which we chose the PAW files, r²SCAN's shifts differed on average from those of all-electron PySCF, whose whole core relaxes, by 0.15 eV for Al (6%; 6 molecules; 0.09 eV in the final-state part alone), 0.08 eV for Br (3%; 4 molecules; 0.01 eV in the final-state part alone) and 0.03 eV for O (2%; 8 molecules; 0.05 eV in the final-state part alone). In tests on a few insulators and semiconductors, a line moved by 0.03 eV on average and 0.16 at most with the holes twice as far apart, at the same coverage (21 holes, in PBEsol); by 0.03 eV on average and 0.10 at most with a thicker slab (9 holes, in PBEsol); by 0.01 eV on average and 0.08 at most with a finer k-mesh (15 holes, in PBEsol); by 0.03 eV on average and 0.13 at most with a cutoff of 600 eV and exact projectors (9 holes, in r²SCAN). Between our thin slabs of one compound, the distance of the substrate's own lines from each other varies by up to about 0.4 eV (0.7 in SrTiO₃). No shift of a surface species from a free molecule was checked against measurements, and such a one also has the error of the face's vacuum level. The lines are for this coverage, and include the field of the species in the other cells. In three PBEsol tests outside metals, a quarter of the coverage moved a line by 0.14 to 0.37 eV, or 14 to 27% of the species' change to the vacuum level. A line also depends on its structure: bonds 0.02 Å shorter moved one molecule's Hf 4f by 0.22 eV.", "substrate": {"about": "Its own lines are of a hole on one atom near the clean slab's middle, which is only 4 Å under its outermost atoms, moved by their initial-state shifts to the mean of that element's atoms there.", "binding_energy_eV": {"Al 2p3/2": {"r²SCAN": 77.52, "HSE06": 77.42, "PBEsol": 77.28}, "O 1s": {"r²SCAN": 534.24, "HSE06": 534.16, "PBEsol": 534.34}}, "standard_deviation_of_those_atoms'_levels_in_r²SCAN_eV": {"Al": 0.13, "O": 0.04}, "electronic_permittivity_in_the_slab's_middle_in_r²SCAN": 3.1, "change_of_the_vacuum_level_from_the_clean_face's_in_r²SCAN_eV": 1.52}, "lines": [{"line": "Al 2p3/2", "atom": "Al1", "which_is": "Al in AlBr2, bonded to 2 Br, and to 3 O of the surface", "atoms_like_it_with_itself": 1, "bond_lengths_ang": {"Br": [2.46, 2.49], "surface O": [1.73, 1.9, 1.96]}, "height_over_the_clean_face's_outermost_heavy_atom_ang": 1.0, "binding_energy_eV": {"r²SCAN": 78.64, "HSE06": 78.58, "PBEsol": 78.4}, "shifts": [{"from": "the substrate's own line", "eV": {"r²SCAN": 1.12, "HSE06": 1.17, "PBEsol": 1.12}, "initial-state_part_in_r²SCAN_eV": 1.14, "final-state_part_in_r²SCAN_eV": -0.02}, {"from": "free AlBr3's Al bonded to 3 Br", "eV": {"r²SCAN": -3.64, "HSE06": -3.7, "PBEsol": -3.65}, "initial-state_part_in_r²SCAN_eV": -2.93, "final-state_part_in_r²SCAN_eV": -0.71}], "in_r²SCAN": {"bader_charge_without_and_with_the_hole_e": [2.44, 2.58], "species'_gain_of_bader_electrons_with_the_hole": 0.34, "correction_for_the_hole's_images_already_included_eV": 2.37}}, {"line": "Br 3d5/2", "atom": "Br2", "which_is": "Br in AlBr2, bonded to Al", "atoms_like_it_with_itself": 2, "bond_lengths_ang": {"Al": [2.49]}, "hydrogen_bonds": ["accepted from O, 2.25 Å from the H"], "height_over_the_clean_face's_outermost_heavy_atom_ang": 2.7, "binding_energy_eV": {"r²SCAN": 72.55, "HSE06": 72.51, "PBEsol": 72.64}, "shifts": [{"from": "free AlBr3's Br bonded to Al", "eV": {"r²SCAN": -3.89, "HSE06": -3.93, "PBEsol": -3.8}, "initial-state_part_in_r²SCAN_eV": -2.9, "final-state_part_in_r²SCAN_eV": -0.99}], "in_r²SCAN": {"bader_charge_without_and_with_the_hole_e": [-0.78, 0.02], "species'_gain_of_bader_electrons_with_the_hole": 0.15, "range_of_the_like_atoms'_initial-state_shifts_from_this_one_eV": [0.0, 0.17], "correction_for_the_hole's_images_already_included_eV": 2.51}}, {"line": "O 1s", "atom": "O3", "which_is": "surface O bonded to H and 2 Al, and to Al of the species", "atoms_like_it_with_itself": 2, "bond_lengths_ang": {"H": [0.98], "Al": [1.89, 2.21], "species Al": [1.9]}, "height_over_the_clean_face's_outermost_heavy_atom_ang": 0.1, "binding_energy_eV": {"r²SCAN": 536.58, "HSE06": 536.5, "PBEsol": 536.53}, "shifts": [{"from": "the substrate's own line", "eV": {"r²SCAN": 2.34, "HSE06": 2.35, "PBEsol": 2.19}, "initial-state_part_in_r²SCAN_eV": 1.8, "final-state_part_in_r²SCAN_eV": 0.54}], "in_r²SCAN": {"bader_charge_without_and_with_the_hole_e": [-1.54, -0.95], "correction_for_the_hole's_images_already_included_eV": 2.27}}, {"line": "O 1s", "atom": "O4", "which_is": "surface O bonded to 2 Al, and to Al of the species", "atoms_like_it_with_itself": 1, "bond_lengths_ang": {"Al": [1.8, 1.89], "species Al": [1.73]}, "height_over_the_clean_face's_outermost_heavy_atom_ang": 0.0, "binding_energy_eV": {"r²SCAN": 534.12, "HSE06": 534.02, "PBEsol": 534.21}, "shifts": [{"from": "the substrate's own line", "eV": {"r²SCAN": -0.12, "HSE06": -0.13, "PBEsol": -0.13}, "initial-state_part_in_r²SCAN_eV": -0.46, "final-state_part_in_r²SCAN_eV": 0.34}], "in_r²SCAN": {"bader_charge_without_and_with_the_hole_e": [-1.65, -0.93], "correction_for_the_hole's_images_already_included_eV": 2.24}}], "agreement_of_the_functionals": {"shifts_whose_sign_they_agree_on": 5, "shifts_whose_sign_they_disagree_on": 0, "their_mean_span": "0.08 eV, or 4% of the shifts' mean size"}, "clean_face's_top_atoms'_binding_energies_in_r²SCAN_eV": ["O bonded to H and 2 Al, 0.0 Å deep: 535.89", "Al bonded to 6 O, 0.9 Å deep: 77.47", "Al bonded to 6 O, 1.2 Å deep: 77.80", "O bonded to 4 Al, 2.2 Å deep: 534.48"], "structure": {"about": "In Å, with z along the outward normal. The atoms with lines are numbered, and the rest of the species and the slab's nearest atoms follow.", "cell_ang": [[12.576, 0.0, 0.0], [-6.288, 10.891, 0.0], [0.0, 0.0, 20.0]], "atoms": ["Al1 0.00 0.00 0.00", "Br2 0.84 -1.53 1.77", "O3 1.68 -0.34 -0.83", "O4 -1.12 -0.89 -0.97", "Br -1.13 1.25 1.79", "H 2.18 -0.82 -0.14", "Al -0.75 -2.42 -1.85", "Al -2.51 -0.39 -2.14", "Al 2.86 0.71 -1.87", "O -0.10 1.73 -0.91", "Al 1.96 -1.98 -2.27", "H 0.99 -2.73 -0.13", "H -0.16 2.31 -0.14", "H -2.60 1.04 -0.08", "H -3.52 -1.12 -0.08", "O -2.11 -1.97 -3.11", "O -2.80 1.12 -1.02", "O -3.71 -1.35 -0.99", "O 3.31 -2.42 -1.01", "O 2.45 2.22 -0.98", "O 0.82 -2.88 -1.08", "O 0.39 -1.48 -3.13", "O 1.46 1.14 -3.09", "O 3.12 -0.77 -3.10", "O -1.35 0.79 -3.11", "O 4.37 0.20 -1.01", "O -1.87 -3.57 -0.97", "H 4.08 -1.82 -0.98", "H 4.53 0.42 -0.09"]}, "run_times": ["the ground state of a slab in VASP, in PBEsol and then r²SCAN and then HSE06, with its answer to a field (156 atoms): 1,505 s on 16 vCPUs (Intel Xeon).", "a core hole of a slab in VASP, in PBEsol and then r²SCAN and then HSE06, 4 runs (156 atoms): 837 to 1,305 s each on 16 vCPUs (AMD EPYC)."]}